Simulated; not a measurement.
{"formula": "NiSnTaO6", "space_group": "P4_2nm", "property": "refractive index and optical absorption", "method": {"name": "r²SCAN+U by independent particles, moved to HSE06's gap, without excitons, local fields, phonons or spin–orbit coupling", "program": "dft", "known_error": "We have no test on magnets, and in our tests on 54 other crystals with direct gaps over 1.2 eV, it missed the refractive index measured below the gap by 3% on average."}, "notes": ["HSE06 can hold up moments and open a false gap in a compound that is really a metal, as many with one d electron or a mixed valence are.", "The onsets share the error of HSE06's gap. In our tests on 44 magnetic insulators of 3d metals, HSE06 missed the measured gap, mostly an edge of absorption, by 0.7 eV on average, and was usually too wide.", "Coordinates of k are in the reciprocal axes of the conventional cell.", "The remaining notes are on the crystal's structure and ground state.", "In our tests on oxides, the gap in r²SCAN with a U missed measured ones by 0.5 eV on average, and was about as often too wide as too narrow.", "r²SCAN+U can choose the wrong magnetic order, or give one to a crystal that really has none."], "caution": "Some of these results are doubtful; see the notes after them.", "structure": {"cell": {"a": 4.704, "c": 9.103}, "sites": [["Ni", "2a", 0, 0, 0], ["Sn", "2a", 0, 0, 0.3329], ["Ta", "2a", 0, 0, 0.6646], ["O", "4c", 0.1877, 0.1877, 0.8354], ["O", "4c", 0.1951, 0.1951, 0.1599], ["O", "4c", 0.1965, 0.1965, 0.5067]], "relaxed_in": "r²SCAN+U (U = 2.4 eV on Ni)", "starting_structure": "a calculated one from the Alexandria database"}, "values": {"refractive_index_at_long_wavelengths": 2.61, "electronic_permittivity": 6.82, "refractive_index_at_589_nm": 2.45, "refractive_index_at_589_nm_by_polarisation": {"across c": 2.64, "along c": 2.06}, "birefringence_at_long_wavelengths": 0.43, "birefringence_at_589_nm": 0.588, "abbe_number": null, "onset_of_direct_absorption_at_1_per_μm_eV": 1.72, "onset_above_band_gap_eV": 0.01, "onset_of_direct_absorption_at_10_per_μm_eV": 1.75, "direct_absorption_at_589_nm_per_μm": 29, "efficiency_of_an_ideal_solar_cell_0.5_μm_thick_by_direct_absorption_percent": 28.4}, "ground_state": {"method": "r²SCAN+U", "program": "dft", "energy_above_hull_meV_per_atom": 105, "magnetic_order": "ferromagnetic"}, "notes_on_the_results": {"notes": ["Every transition is moved up by 1.42 eV, which makes the least direct gap 1.72 eV, as in HSE06. That is also its band gap, to within 0.02 eV.", "The transition across r²SCAN+U's least direct gap, at a point near k = (0.5, 0.06, 0.5), is weak: its Kane energy 2|p|²/m is 0.11 eV, as a mean over polarisations (0.07 across c and 0.18 along c). That is summed over the 2 transitions within about 0.03 eV of the lowest. No transition at that point up to 3.0 eV higher has a mean Kane energy of 1 eV. But absorption is strong just above that gap, so the transition across the least direct gap doesn't describe the edge.", "Up to 9 eV, the mean ε₂, smoothed by 0.1 eV, has 5 peaks, of which the lowest in energy and the most prominent are 8.4 at 1.9 eV, 5.0 at 2.8 eV, 2.8 at 5.3 eV and 8.9 at 7.2 eV.", "Light of 589 nm lies above the direct gap, so the index there is the real part of a complex one, which we haven't tested and which can change fast with the wavelength. The mean index doesn't rise from 656 nm to 486, where it is 3.32 and 2.47, so it has no Abbe number.", "Sunlight (AM1.5G) offers 22.3 mA/cm² above the band gap of 1.70 eV, of which a film 500 nm thick on a mirror, with no reflection at its front, absorbs 22.0. With only the radiative loss of a perfect absorber with that gap, a film's efficiency would be 28.4%. That is as uncertain as the absorption near the edge.", "The shift exceeds the gap that it corrects, so the strength of the absorption near the edge is uncertain. Where that absorption is strong, the index is uncertain too, even at long wavelengths. In a magnet one shift for all transitions is crude, and those within an ion's own shell, which colour many such crystals, are missing."]}, "run_times": {"this_property": ["HSE06 single point with band energies (18 atoms, 75 k-points, bands at 10 k-points, spin-polarised): 77 s on 16 vCPUs (AMD EPYC).", "r²SCAN+U single point with independent-particle optics (18 atoms, 200 k-points, 150 bands, k·p interpolation between the k-points, spin-polarised): 3.1 min on 4 vCPUs (AMD EPYC).", "r²SCAN+U single point with independent-particle optics (18 atoms, 200 k-points, 1 k-point for the optics, 41 empty bands, spin-polarised): 2.6 min on 4 vCPUs (AMD EPYC).", "Together these used 43 vCPU-minutes."]}}